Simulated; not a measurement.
{"formula": "Ga5As3Se3", "space_group": "Pmm2", "property": "point defect", "of": {"defect": "Se vacancy", "site": ["Se", "1b", 0, 0.5, 0.7553]}, "method": {"name": "HSE06 supercell at one k-point, with the atoms held where r²SCAN+rVV10 left them after a search in PBEsol, and corrected for its size", "program": "VASP 6.6.1, with our DFT code for the band gap and the permittivities, and pydefect 0.10.1 for the correction", "known_error": "Seven anion vacancies' levels were 0.5 eV from measured ones on average."}, "notes": ["Charges from +2 to −2 were calculated, in a supercell of 55 atoms whose images lie 9.7 Å apart. There, at one mean-value k-point, away from Γ, VASP relaxed 14 defect structures with PBEsol, and then, with r²SCAN+rVV10, the best at each charge that the defect held. A relaxation stops, often at its first step in the second functional, once it is predicted to gain under 4 meV more in the first or 8 meV in the second, and that gain is counted. One that runs out of steps may have up to 50 meV left. The size correction (after Kumagai and Oba) uses a static permittivity of 11.1 to 12.8 by axis. Of two sites it is on the one that is lowest at a charge of +2, by 0.70 eV in PBEsol. Its other charges were started only there, and on another site its levels may differ."], "caution": "Some of these results are doubtful; see the notes after them.", "values": {"host_band_gap_eV": 1.47, "stable_charges": [2, 0, -1], "transition_levels": [{"charges": "+2/0", "above_valence_band_eV": 0.06, "below_conduction_band_eV": 1.41}, {"charges": "0/-1", "above_valence_band_eV": 1.25, "below_conduction_band_eV": 0.22}]}, "structure": {"cell": {"a": 3.932, "b": 11.768, "c": 5.62}, "sites": [["Ga", "1a", 0, 0, 0], ["Ga", "2g", 0, 0.3419, 0.0079], ["Ga", "2h", 0.5, 0.1695, 0.5033], ["As", "1c", 0.5, 0, 0.2541], ["As", "2g", 0, 0.1718, 0.7573], ["Se", "1b", 0, 0.5, 0.7553], ["Se", "2h", 0.5, 0.3454, 0.2768]], "relaxed_in": "r²SCAN+rVV10", "starting_structure": "a calculated one, made by putting other elements into a structure from the Materials Project or the Crystallography Open Database and relaxing it with the learned potential PET-OMat"}, "ground_state": {"method": "r²SCAN+rVV10", "program": "our DFT code", "energy_above_hull_meV_per_atom": 7, "magnetic_order": "none"}, "notes_on_the_results": {"notes": ["VASP then ran HSE06 on five of the defect's structures and on the perfect cell, with the atoms held. Those are the states that were stable in r²SCAN or might become so, and the hybrid hasn't tested any other charge. The valence-band top is the perfect cell's highest level, moved by r²SCAN's step from its k-point to the true top, and the gap of 1.5 eV is HSE06's by our DFT code.", "As the Fermi level rises through the gap, the defect's charge goes from +2 to 0, then −1. (+2/0) lies 0.06 eV above the valence-band top and 1.41 eV below the conduction-band bottom. It takes more than one electron at once (negative U), and there the charge +1 lies 0.40 eV higher. (0/−1) lies 1.25 eV above the valence-band top and 0.22 eV below the conduction-band bottom.", "Counting from the valence-band top, the study from r²SCAN+rVV10's energies, in the same gap, has (0/−1) at 1.12 eV.", "At a charge of +2, its 2 nearest Ga (at first 2.34 Å away) move about 0.6 Å outwards. At a charge of 0, its 2 nearest Ga (at first 2.34 Å away) move about 0.35 Å inwards. At a charge of −1, with one unpaired electron and 51% of the atoms' spin on two Ga, its 2 nearest Ga (at first 2.34 Å away) move about 0.45 Å inwards.", "That near the valence-band top, and at so high a charge, (+2/0) may not lie in the gap at all, given the error of the correction for the cell's size.", "The remaining notes are on the crystal's structure and ground state.", "At its size, the gap in r²SCAN+rVV10 is typically 20 to 40% too narrow, by our tests, and can be under half the real one."]}, "run_times": {"this_property": ["Our DFT code, r²SCAN single point, 2 runs (11 atoms): 19 s (32 k-points) and 36 s (140 k-points) on 4 vCPUs (AMD EPYC).", "Our DFT code, r²SCAN single point with band energies (11 atoms, 100 k-points, bands at 118 k-points): 21 s on 16 vCPUs (AMD EPYC).", "Our DFT code, r²SCAN single point with band energies (11 atoms, 100 k-points, bands at 26 k-points): 25 s on 4 vCPUs (AMD EPYC).", "Our DFT code, HSE06 single point with band energies (11 atoms, 64 k-points, bands at 1 k-point): 3.2 min on 16 vCPUs (Intel Xeon).", "Our DFT code, r²SCAN single point with band energies (11 atoms, 72 k-points, bands at 4 k-points): 24 s on 4 vCPUs (Intel Xeon).", "Our DFT code, r²SCAN DFPT Γ-point phonons, permittivity and Born charges with their ground state (11 atoms, 100 k-points, further k-points of its own for the field's response): 3.0 min on 16 vCPUs (Intel Xeon).", "pydefect, finite-size charge corrections, 19 runs: 2 to 3 s each on 4 vCPUs (Intel Xeon), summing to 39 s.", "Its runs, timed or not, include those on the perfect crystal, and the semilocal search for the defect's structures."]}}